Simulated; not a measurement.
{"formula": "YWN3", "space_group": "C2/c", "property": "point defect", "of": {"defect": "O on N's site", "site": ["N", "8f", 0.133, 0.2417, 0.154]}, "method": {"name": "HSE06 supercell at one k-point, with the atoms held where r²SCAN left them after a search in PBEsol, and corrected for its size", "program": "VASP 6.6.1, with our DFT code for the band gap and the permittivities, and pydefect 0.10.1 for the correction", "known_error": "Twenty donors' levels were 0.13 eV from measured ones on average, but the eight deeper than 0.1 eV were 0.3 off and the worst 1.2."}, "notes": ["Only the nearest neighbours are listed, so longer bonds may be left out.", "The remaining notes are on the crystal's structure and ground state.", "The gap in r²SCAN is typically 20 to 30% too narrow, by our tests."], "caution": "Some of these results are doubtful; see the notes after them.", "values": {"host_band_gap_eV": 3.38, "stable_charges": [1, 0], "further_charges_may_be_stable": true, "transition_levels": [{"charges": "+1/0", "above_valence_band_eV": 2.82, "below_conduction_band_eV": 0.56}]}, "structure": {"cell": {"a": 10.997, "b": 9.484, "c": 6.237, "beta": 111.24}, "sites": [["Y", "4e", 0, 0.0893, 0.25], ["Y", "4e", 0, 0.7059, 0.25], ["W", "8f", 0.2091, 0.4093, 0.2321], ["N", "8f", 0.1112, 0.1097, 0.6535], ["N", "8f", 0.133, 0.2417, 0.154], ["N", "8f", 0.143, 0.5011, 0.4436]], "relaxed_in": "r²SCAN", "starting_structure": "a calculated one from the Materials Project"}, "ground_state": {"method": "r²SCAN", "program": "our DFT code", "energy_above_hull_meV_per_atom": 14, "magnetic_order": "none"}, "notes_on_the_results": {"notes": ["Charges from +1 to −1 were calculated, in a supercell of 60 atoms whose images lie 9.5 Å apart. There, at one mean-value k-point, away from Γ, VASP relaxed eleven defect structures with PBEsol, and then, with r²SCAN, the best at each charge that the defect held. A relaxation stops, often at its first step in the second functional, once it is predicted to gain under 4 meV more in the first or 8 meV in the second, and that gain is counted. One that runs out of steps may have up to 50 meV left. The size correction (after Kumagai and Oba) uses a static permittivity of 13.3 to 17.0 by axis. Of three sites it is on the one that is lowest at a charge of +1, by 0.10 and 0.81 eV in PBEsol. Its other charges were started only there, and on another site its levels may differ.", "VASP then ran HSE06 on two of the defect's structures and on the perfect cell, with the atoms held. Those are the states that were stable in r²SCAN or might become so, and the hybrid hasn't tested any other charge. The valence-band top is the perfect cell's highest level, moved by r²SCAN's step from its k-point to the true top, and the gap of 3.4 eV is HSE06's by our DFT code. These values leave out spin–orbit coupling, which narrows the ground state's gap by 0.02 eV.", "As the Fermi level rises through the gap, the defect's charge goes from +1 to 0. (+1/0) lies 2.82 eV above the valence-band top and 0.56 eV below the conduction-band bottom. No negative state was found to be stable in the gap (but no starting structure put a second electron into the first one's distortion).", "Counting from the valence-band top, the study from r²SCAN's energies, in the same gap, has (+1/0) at 2.74 eV. That study's energy at a charge of 0 isn't plain r²SCAN's, whose self-interaction tends to spread a carrier. The trapped electron's energy is taken from its orbital, as calculated in the same structure without that carrier.", "At a charge of +1, it has 1 W at 1.82 Å and 2 Y at 2.29 to 2.49 Å, where N had 1 W at 1.78 Å and 2 Y at 2.28 to 2.46 Å. At a charge of 0, with one unpaired electron and 68% of the atoms' spin on two W, it has 1 W at 1.87 Å and 2 Y at 2.27 to 2.40 Å, where N had 1 W at 1.78 Å and 2 Y at 2.28 to 2.46 Å.", "With self-interaction taken out, the study in r²SCAN traps an electron 0.63 eV from the conduction-band bottom, at a charge of 0. Methods can differ by half an eV or more on such a carrier, even on one structure.", "At a charge of −1 the extra electrons spread widely from each of the search's usual starting structures that settled in PBEsol, whose conduction band lies too low. A DX centre isn't ruled out.", "HSE06 often makes so wide a gap too narrow, by a few tenths of an eV or, in the widest, by over 2 eV, so levels may lie further from one edge or both than is given, and one just inside the true gap may be missed.", "The remaining notes are on the crystal's structure and ground state.", "The crystal lies 14 meV per atom above another structure of this formula, one from our own calculations in space group Pnma."]}, "run_times": {"this_property": ["Our DFT code, r²SCAN single point (20 atoms, 36 k-points): 11 s on 4 vCPUs (Intel Xeon 6975P-C).", "Our DFT code, HSE06 single point with band energies (20 atoms, 36 k-points, bands at 7 k-points): 3.3 min on 16 vCPUs (AMD EPYC).", "Our DFT code, r²SCAN single point with band energies (20 atoms, 75 k-points, bands at 4 k-points): 19 s on 4 vCPUs (Intel Xeon Platinum 8488C).", "Our DFT code, r²SCAN DFPT Γ-point phonons, permittivity and Born charges with their ground state (20 atoms, 48 k-points, further k-points of its own for the field's response): 5 s on one H100 GPU.", "pydefect, finite-size charge corrections, 14 runs: 2 to 3 s each on 4 vCPUs, summing to 37 s.", "Its runs, timed or not, include those on the perfect crystal, and the semilocal search for the defect's structures."]}}